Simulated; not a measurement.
{"formula": "Ti4Ni3Cu", "space_group": "P2", "property": "Bader charges", "method": {"name": "r²SCAN, with Bader's analysis of the density", "program": "our DFT code", "known_error": "In our tests on over 100 crystals, our DFT code's and VASP's mean charges of an element differed by 0.01 e in the median, and by about 0.3 e at most, in perchlorates, where our DFT code's match a calculation with all the electrons."}, "notes": ["Sites are numbered by element in the order of the structure's list, and are given only where an element's atoms differ by 0.05 e or more.", "A Bader charge is not an oxidation state: in a salt it's usually smaller, and in an alloy it also counts how the atoms share the space.", "Our own script averages the atoms' charges, and gives any maximum of the density on a bond between two like atoms of a non-metal or metalloid to those atoms.", "Electrons between the atoms, as in an electride, count as an atom's unless the density has a maximum there.", "The remaining notes are on the crystal's structure and ground state.", "r²SCAN can give a metal moments that are too large, or that the real one lacks, and can choose the wrong order."], "values": {"mean_charges_e": {"Ti": 1.28, "Ni": -1.33, "Cu": -1.12}, "charges_of_unlike_sites_e": {"Ti1": 1.15, "Ti2": 1.36, "Ti3": 1.35, "Ti4": 1.17, "Ti5": 1.32, "Ti6": 1.28}, "mean_basin_volumes_Å3": {"Ti": 10.5, "Ni": 16.9, "Cu": 16.3}}, "structure": {"cell": {"a": 4.251, "b": 6.262, "c": 8.188, "beta": 91.03}, "sites": [["Ti", "1a", 0, 0, 0], ["Ti", "1a", 0, 0.4942, 0], ["Ti", "1b", 0, 0.0072, 0.5], ["Ti", "1b", 0, 0.5007, 0.5], ["Ti", "2e", 0.4664, 0.4951, 0.7309], ["Ti", "2e", 0.4802, 0.0043, 0.7701], ["Ni", "1c", 0.5, 0.2938, 0], ["Ni", "1d", 0.5, 0.2095, 0.5], ["Ni", "2e", 0.0556, 0.7334, 0.2495], ["Ni", "2e", 0.0574, 0.2648, 0.2497], ["Cu", "1c", 0.5, 0.7156, 0], ["Cu", "1d", 0.5, 0.7848, 0.5]], "relaxed_in": "r²SCAN", "starting_structure": "a calculated one from the Alexandria database"}, "ground_state": {"method": "r²SCAN", "program": "our DFT code", "energy_above_hull_meV_per_atom": 64, "magnetic_order": "ferrimagnetic"}, "notes_on_the_results": {"notes": ["The remaining notes are on the crystal's structure and ground state.", "The crystal's relaxation began in space group Pmma with 16 atoms in the primitive cell, and didn't keep that symmetry."]}, "run_times": {"this_property": ["Our DFT code, r²SCAN single point with Bader charges (16 atoms, 384 k-points, spin-polarised): 6.2 min on 16 vCPUs (Intel Xeon)."]}}